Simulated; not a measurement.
{"formula": "Mg2SeS", "space_group": "P3m1", "property": "point defect", "of": {"defect": "S on Se's site"}, "method": {"name": "r²SCAN supercell at one k-point, searched from several starting structures in PBEsol, corrected for its size, and set against HSE06's band edges", "program": "VASP 6.6.1, with our DFT code for the band edges and the permittivity, and pydefect 0.10.1 for the correction"}, "notes": ["Charges from +2 to −2 were calculated, in a supercell of 48 atoms whose images lie 10.6 Å apart. There, at one mean-value k-point, away from Γ, VASP relaxed 15 defect structures with PBEsol, and then, with r²SCAN, the best at each charge that the defect held. A relaxation stops, often at its first step in the second functional, once it is predicted to gain under 4 meV more in the first or 8 meV in the second, and that gain is counted. One that runs out of steps may have up to 50 meV left. The size correction (after Kumagai and Oba) uses a static permittivity of 6.4 to 7.0 by axis.", "An electron that might trap itself beside it wasn't sought. Only the nearest neighbours are listed, so longer bonds may be left out.", "The remaining notes are on the crystal's structure and ground state.", "The gap in r²SCAN is typically 20 to 30% too narrow, by our tests."], "caution": "Some of these results are doubtful; see the notes after them.", "values": {"stable_charges": null, "transition_levels": null, "formation_energy_with_fermi_level_at_valence_band_top_eV": null, "formation_energy_with_fermi_level_in_mid_gap_eV": null}, "structure": {"cell": {"a": 4.123, "c": 6.64}, "sites": [["Mg", "1a", 0, 0, 0], ["Mg", "1b", "1/3", "2/3", 0.4769], ["Se", "1a", 0, 0, 0.6111], ["S", "1b", "1/3", "2/3", 0.1073]], "relaxed_in": "r²SCAN", "starting_structure": "a calculated one from the Open Quantum Materials Database"}, "ground_state": {"method": "r²SCAN", "program": "our DFT code", "energy_above_hull_meV_per_atom": 21, "magnetic_order": "none"}, "notes_on_the_results": {"notes": ["The band edges are HSE06's, by our DFT code, 3.9 eV apart. Aligned by the mean electrostatic potential, HSE06's valence-band top lies 0.37 eV below r²SCAN's, and its conduction-band bottom 0.04 eV below r²SCAN's, whose gap is 3.52 eV with the supercell's settings. Unless it is said below, a deep level stays put while those edges move, so its depth changes by that edge's shift.", "The defect's levels aren't settled, since at a charge of +2 the whole cell rearranged. Started from the same rearrangement, the perfect supercell gains nothing that matters in PBEsol, so the rearrangement is the defect's own, and reaches too far for this cell.", "The study goes on without counting those runs of the defect, so none of the numbers below is settled. That leaves no calculated state at a charge of +2, though one there may be stable. It may lie far lower, so any formation energy below may be far too high, and any charge beyond those that were calculated is a guess. As the Fermi level rises through the gap, the defect's charge goes from +1 to 0. (+1/0) lies 0.20 eV above the valence-band top and 3.66 eV below the conduction-band bottom: its hole traps itself on a single Se (one with 4 Mg neighbours), though it is at the point of spreading. That comes from the closed shell's own orbital, counted from the band edge, which avoids the self-interaction that spreads such a carrier. This level moves with that edge, so HSE06's shift is no part of its depth. This study doesn't try the perfect crystal, which may trap a hole as deeply by itself.", "At a charge of 0, it has 4 Mg at 2.45 to 2.49 Å, where Se had 4 Mg at 2.54 to 2.58 Å. At a charge of +1 the defect has the trapped hole. 54% of its orbital is on one Se, with 31% in all on four more Se nearby. The first Se's 4 bonds to Mg, of 2.54 to 2.59 Å, lengthen by between 0.08 and 0.27 Å. The Se moves 0.18 Å relative to those neighbours.", "Formation energy, not settled: 0.06 eV with the Fermi level in mid-gap (−0.14 eV at the valence-band top and 0.06 eV at the conduction-band bottom), under the conditions of growth that favour the defect most, with chemical potentials, counted from the elements at 0 K, of −0.41 eV for S and 0.00 eV for Se, in equilibrium with solid MgS from the Materials Project and solid MgSe from the Materials Project. Where the energy is below zero, the defect would form until it had moved the Fermi level. These energies put the crystal 21 meV per atom above its competing phases of other formulas, which is within the functional's error, so it is taken as level with them, which narrows the chemical potentials' range or fixes them.", "At a charge of +1 the defect can capture an electron from the conduction-band bottom, which frees 3.66 eV. Its luminescence isn't settled, since its levels aren't, so these numbers are only for information. The atoms then move, by 2.8 amu^½ Å in mass-weighted distance, and give 0.53 eV to phonons, so the emission peaks at 3.13 eV. Of that relaxation, 0.16 eV is the correction for the cell's size, mostly for the ions' polarisation beyond it. The motion and its forces are only those within the cell. By the forces that set off that motion, the phonons' mean energy is 31 meV, and so the Huang–Rhys factor is 17. That makes the band 0.30 eV wide at half its height in the cold, and 0.41 eV at 300 K. The two states' parabolas cross 4.6 eV up, which is the classical barrier to capture without light. Any error in HSE06's gap passes into these energies.", "At a charge of +2 at least one starting structure didn't settle, or rearranged the whole cell, and is left out.", "These further numbers aren't settled. A state at a charge of +2 isn't counted, since the whole cell rearranged. If it is counted, then by r²SCAN's own states, at +2 and 0, without the trapped one, the uncounted state at a charge of +2 misses being stable by 0.59 eV."], "on_the_method": {"known_error": "This sort of defect wasn't checked systematically, but donors' levels deeper than 0.1 eV were 0.4 eV from measured ones on average, and anion vacancies' 0.6 eV; formation energies were 0.5 eV off for Schottky and Frenkel pairs, nearly all in halides, and a like calculation of neutral oxygen vacancies was 0.8 eV off."}}, "run_times": {"this_property": ["Our DFT code, r²SCAN single point (4 atoms, 144 k-points): 3 s on 4 vCPUs (AMD EPYC).", "Our DFT code, HSE06 single point with band energies (4 atoms, 75 k-points, bands at 1 k-point): 10 s on 16 vCPUs (AMD EPYC).", "Our DFT code, r²SCAN single point with band energies (4 atoms, 240 k-points, bands at 4 k-points): 6 s on 4 vCPUs (AMD EPYC).", "Our DFT code, r²SCAN DFPT Γ-point phonons, permittivity and Born charges with their ground state (4 atoms, 144 k-points, further k-points of its own for the field's response): 18 s on 4 vCPUs (AMD EPYC).", "pydefect, finite-size charge corrections, 20 runs: 2 to 5 s each on 4 vCPUs (AMD EPYC), summing to 57 s.", "Its runs, timed or not, include those on the perfect crystal, and any on an element, but not those behind its hull of competing phases."]}}